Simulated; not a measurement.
{"formula": "Ag2Mg2TeO6", "space_group": "C2/m", "property": "spin–orbit splittings at the band edges", "method": {"name": "r²SCAN with spin–orbit coupling", "program": "dft", "known_error": "In our tests on 11 semiconductors with no atom heavier than tellurium, r²SCAN's split-off energies were typically 5% under the measured ones (in Carrier and Wei, arXiv:cond-mat/0403409), while its gaps are usually too narrow, and its spin splittings have had only one test against measurement (Sakano et al., arXiv:1205.3005)."}, "notes": ["The bands, and so the gap, were made self-consistent with spin–orbit coupling, with no atom moved.", "The crystal has an inversion, which with time reversal keeps every level twofold, so no band's spins are split.", "Coordinates of k are in the reciprocal axes of the conventional cell.", "The remaining notes are on the crystal's structure and ground state.", "r²SCAN puts Cu's and Ag's filled d levels too high, so such a compound's gap is typically 0.8 to 1.5 eV too narrow, and can close."], "values": {"r²SCAN_gap_without_the_coupling_eV": 1.62, "r²SCAN_gap_with_the_coupling_eV": 1.61, "valence_top_at": "zone-boundary point k = (0, 0, 0.5)", "conduction_bottom_at": "Γ", "valence_spin_splitting_meV": 0, "valence_spin_splitting_coefficient_α_eV_Å": 0, "conduction_spin_splitting_meV": 0, "conduction_spin_splitting_coefficient_α_eV_Å": 0}, "structure": {"cell": {"a": 5.293, "b": 9.196, "c": 6.321, "beta": 99.27}, "sites": [["Ag", "4g", 0, 0.1628, 0], ["Mg", "4h", 0, 0.3368, 0.5], ["Te", "2c", 0, 0, 0.5], ["O", "4i", 0.3354, 0, 0.6591], ["O", "8j", 0.1211, 0.1581, 0.3338]], "relaxed_in": "r²SCAN", "starting_structure": "a calculated one from the Alexandria database"}, "ground_state": {"method": "r²SCAN", "program": "dft", "energy_above_hull_meV_per_atom": 17, "magnetic_order": "none"}, "notes_on_the_results": {"notes": ["Without the coupling, neither edge is a threefold level that lies clear of the other bands, so no split-off energy is given."]}, "run_times": {"this_property": ["r²SCAN+SOC single point with band energies (11 atoms, 75 k-points, with a search for the band edges over many further k-points): 9 s on 16 vCPUs (AMD EPYC)."]}}